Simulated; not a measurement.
{"formula": "Ba2Ag2Se3", "space_group": "C2/m", "property": "infrared spectrum", "method": {"name": "r²SCAN+rVV10, from the harmonic vibrations at Γ and the Born charges, with the response to a field in r²SCAN", "program": "dft", "known_error": "In our tests of r²SCAN on 200 measured infrared and Raman lines of 41 crystals, half of the frequencies were within 1.6% and nine in ten within 7%, soft ones worst, but no intensity was compared with a measurement."}, "notes": ["By symmetry, the optical modes are 14Ag + 7Bg, seen in Raman spectra alone; and 6Au + 12Bu, seen in infrared spectra alone.", "Only a few kinds of bond are examined in naming a mode's motion, so it may also stretch others.", "The lines are at their harmonic, transverse frequencies. Stability away from Γ wasn't calculated. Intensities are areas, averaged over directions and for a mole of the formula as it's written. A relative one has the largest as 100, and is null where symmetry forbids the line. Brackets give the direction of the field that is absorbed. Only the main shares of the kinetic energy are given.", "The remaining notes are on the crystal's structure and ground state.", "r²SCAN+rVV10 puts Cu's and Ag's filled d levels too high, so such a compound's gap is typically 0.6 to 1.1 eV too narrow, and can close."], "structure": {"cell": {"a": 16.231, "b": 4.383, "c": 12.949, "beta": 121.57}, "sites": [["Ag", "4i", 0.0391, 0, 0.3316], ["Ag", "4i", 0.4132, 0, 0.3312], ["Ba", "4i", 0.2637, 0, 0.6593], ["Ba", "4i", 0.4007, 0, 0.0452], ["Se", "4i", 0.0861, 0, 0.1593], ["Se", "4i", 0.1644, 0, 0.8208], ["Se", "4i", 0.387, 0, 0.5233]], "relaxed_in": "r²SCAN+rVV10", "starting_structure": "a calculated one from the Alexandria database"}, "values": {"infrared_active_lines": 18, "strongest_line_cm-1": 127, "its_intensity_km_per_mol": 250, "total_intensity_km_per_mol": 1095, "highest_polar_longitudinal_frequency_cm-1": 182, "lines": [{"frequency_cm-1": 38, "symmetry": "Bg", "relative_intensity": null, "raman_active": true, "kinetic_energy": "Ag 52%, Ba 31%, Se 17%"}, {"frequency_cm-1": 45, "symmetry": "Ag", "relative_intensity": null, "raman_active": true, "kinetic_energy": "Ag 67%, Se 22%"}, {"frequency_cm-1": 49, "symmetry": "Bg", "relative_intensity": null, "raman_active": true, "kinetic_energy": "Ag 46%, Ba 28%, Se 26%"}, {"frequency_cm-1": 54, "symmetry": "Au (∥ b)", "relative_intensity": 0, "raman_active": false, "kinetic_energy": "Ba 52%, Ag 30%, Se 18%"}, {"frequency_cm-1": 54, "symmetry": "Ag", "relative_intensity": null, "raman_active": true, "kinetic_energy": "Ag 60%, Se 25%"}, {"frequency_cm-1": 56, "symmetry": "Bu (⊥ b)", "relative_intensity": 0, "raman_active": false, "kinetic_energy": "Ba 54%, Ag 37%"}, {"frequency_cm-1": 58, "symmetry": "Au (∥ b)", "relative_intensity": 1, "raman_active": false, "kinetic_energy": "Ag 65%, Ba 19%, Se 16%"}, {"frequency_cm-1": 59, "symmetry": "Ag", "relative_intensity": null, "raman_active": true, "kinetic_energy": "Ag 61%, Ba 22%, Se 17%"}, {"frequency_cm-1": 64, "symmetry": "Bg", "relative_intensity": null, "raman_active": true, "kinetic_energy": "Ba 64%, Ag 33%"}, {"frequency_cm-1": 67, "symmetry": "Bu (⊥ b)", "relative_intensity": 1, "raman_active": false, "kinetic_energy": "Ag 67%, Se 20%"}, {"frequency_cm-1": 71, "symmetry": "Ag", "relative_intensity": null, "raman_active": true, "kinetic_energy": "Ba 64%, Ag 34%"}, {"frequency_cm-1": 72, "symmetry": "Bg", "relative_intensity": null, "raman_active": true, "kinetic_energy": "Ba 37%, Ag 35%, Se 28%"}, {"frequency_cm-1": 72, "symmetry": "Bu (⊥ b)", "relative_intensity": 1, "raman_active": false, "kinetic_energy": "Ag 89%", "motion": "stretches Ag–Se"}, {"frequency_cm-1": 73, "symmetry": "Ag", "relative_intensity": null, "raman_active": true, "kinetic_energy": "Ag 53%, Ba 37%"}, {"frequency_cm-1": 75, "symmetry": "Au (∥ b)", "relative_intensity": 2, "raman_active": false, "kinetic_energy": "Ba 47%, Ag 46%"}, {"frequency_cm-1": 78, "symmetry": "Bu (⊥ b)", "relative_intensity": 1, "raman_active": false, "kinetic_energy": "Ag 55%, Ba 34%"}, {"frequency_cm-1": 79, "symmetry": "Ag", "relative_intensity": null, "raman_active": true, "kinetic_energy": "Ag 47%, Ba 37%, Se 16%"}, {"frequency_cm-1": 93, "symmetry": "Bu (⊥ b)", "relative_intensity": 21, "raman_active": false, "kinetic_energy": "Ba 60%, Ag 23%, Se 18%"}, {"frequency_cm-1": 97, "symmetry": "Ag", "relative_intensity": null, "raman_active": true, "kinetic_energy": "Ba 60%, Se 25%"}, {"frequency_cm-1": 103, "symmetry": "Bu (⊥ b)", "relative_intensity": 33, "raman_active": false, "kinetic_energy": "Ba 65%, Se 24%"}, {"frequency_cm-1": 104, "symmetry": "Ag", "relative_intensity": null, "raman_active": true, "kinetic_energy": "Ba 58%, Se 40%"}, {"frequency_cm-1": 106, "symmetry": "Au (∥ b)", "relative_intensity": 55, "raman_active": false, "kinetic_energy": "Se 81%", "motion": "stretches Ag–Se"}, {"frequency_cm-1": 110, "symmetry": "Bu (⊥ b)", "relative_intensity": 69, "raman_active": false, "kinetic_energy": "Se 70%, Ba 20%", "motion": "stretches Ag–Se"}, {"frequency_cm-1": 110, "symmetry": "Bg", "relative_intensity": null, "raman_active": true, "kinetic_energy": "Se 81%", "motion": "stretches Ag–Se"}, {"frequency_cm-1": 118, "symmetry": "Bg", "relative_intensity": null, "raman_active": true, "kinetic_energy": "Se 73%, Ba 20%"}, {"frequency_cm-1": 121, "symmetry": "Ag", "relative_intensity": null, "raman_active": true, "kinetic_energy": "Ba 49%, Se 37%"}, {"frequency_cm-1": 122, "symmetry": "Au (∥ b)", "relative_intensity": 74, "raman_active": false, "kinetic_energy": "Se 70%, Ba 29%"}, {"frequency_cm-1": 124, "symmetry": "Bu (⊥ b)", "relative_intensity": 33, "raman_active": false, "kinetic_energy": "Se 66%, Ba 23%"}, {"frequency_cm-1": 127, "symmetry": "Bu (⊥ b)", "relative_intensity": 100, "raman_active": false, "kinetic_energy": "Se 68%, Ba 17%", "motion": "stretches Ag–Se"}, {"frequency_cm-1": 134, "symmetry": "Ag", "relative_intensity": null, "raman_active": true, "kinetic_energy": "Se 74%, Ag 19%", "motion": "stretches Ag–Se"}, {"frequency_cm-1": 135, "symmetry": "Bu (⊥ b)", "relative_intensity": 22, "raman_active": false, "kinetic_energy": "Se 71%, Ba 16%", "motion": "stretches Ag–Se"}, {"frequency_cm-1": 137, "symmetry": "Ag", "relative_intensity": null, "raman_active": true, "kinetic_energy": "Se 81%", "motion": "stretches Ag–Se"}, {"frequency_cm-1": 142, "symmetry": "Bg", "relative_intensity": null, "raman_active": true, "kinetic_energy": "Se 72%, Ag 16%", "motion": "stretches Ag–Se"}, {"frequency_cm-1": 143, "symmetry": "Au (∥ b)", "relative_intensity": 14, "raman_active": false, "kinetic_energy": "Se 75%, Ag 18%", "motion": "stretches Ag–Se"}, {"frequency_cm-1": 149, "symmetry": "Bu (⊥ b)", "relative_intensity": 2, "raman_active": false, "kinetic_energy": "Se 90%"}, {"frequency_cm-1": 154, "symmetry": "Ag", "relative_intensity": null, "raman_active": true, "kinetic_energy": "Se 81%", "motion": "stretches Ag–Se"}, {"frequency_cm-1": 159, "symmetry": "Ag", "relative_intensity": null, "raman_active": true, "kinetic_energy": "Se 91%", "motion": "stretches Ag–Se"}, {"frequency_cm-1": 169, "symmetry": "Ag", "relative_intensity": null, "raman_active": true, "kinetic_energy": "Se 78%, Ba 17%"}, {"frequency_cm-1": 172, "symmetry": "Bu (⊥ b)", "relative_intensity": 9, "raman_active": false, "kinetic_energy": "Se 82%", "motion": "stretches Ag–Se"}]}, "ground_state": {"method": "r²SCAN+rVV10", "program": "dft", "energy_above_hull_meV_per_atom": 24, "magnetic_order": "none"}, "notes_on_the_results": {"notes": ["The Born charges, as means over directions and each element's atoms, are 1.04 for Ag, 2.74 for Ba and −2.52 for Se."]}, "run_times": {"this_property": ["r²SCAN+rVV10 finite-difference Γ-point phonons with their ground state (14 atoms, 48 k-points): 2.5 min on 16 vCPUs (AMD EPYC).", "r²SCAN DFPT permittivity and Born charges with their ground state (14 atoms, 48 k-points, 162-point k-mesh for the density and further k-points of its own for the field's response): 2.8 min on 16 vCPUs (AMD EPYC).", "Together these used 85 vCPU-minutes."]}}